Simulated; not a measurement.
{"formula": "Ca4RuZn", "space_group": "C2/c", "property": "orbital make-up of the electronic states", "method": {"name": "r²SCAN, with Löwdin's projections of the states", "program": "our DFT code", "known_error": "In our tests on 61 crystals, our DFT code and VASP agreed within 0.05 eV on a centre and 1 point on a share nine times in ten, but another choice of orbitals often changes a share by 10 to 60% of itself, and typically moves a centre by 0.1 eV, or by 0.3 for an early metal's d and 0.7 for a metal's p."}, "notes": ["Our DFT code projects the states on free atoms' orbitals, made orthogonal by Löwdin's method, and our own script averages over energy, so counts and shares are approximate.", "A shell's centre is the mean energy of the middle 80% of its filled states, over all its element's atoms, and its marks are the means around their 10% and 90% points. Its count includes its share of the bonds, so a formally empty shell has one too.", "In our tests against measurement (in arXiv:1505.05245 and arXiv:2007.11150), r²SCAN put the d states of Zn and Cd 1.6 to 3.2 eV too high.", "Energies are from the Fermi level, and states are counted down to −12 eV, or −17 for Zn 3d. A shell may have gaps between its marks, so its centre is a mean and needn't be a level. Weight in a distant band can pull a mark far out, and the centre too.", "Densities of states are of both spins, and are converged to about 5%, except beside narrow peaks and in dips. Those at the Fermi level are averaged over about 0.1 eV, so beside a steep edge they take in its tail.", "The rest of the states lies in shells that aren't named, such as most elements' outer s, or in no orbital, as between the atoms. Most metals' empty p shells aren't projected on, so their neighbours' counts and shares take in part of that weight.", "The empty d shell of Ca is projected on for the shares, and not for the counts.", "The d shell of Ca is wide enough to take in part of the neighbours' states, so its weight at the Fermi level can be too high."], "structure": {"cell": {"a": 9.315, "b": 13.643, "c": 6.486, "beta": 121.6}, "sites": [["Ca", "8f", 0.1142, 0.1678, 0.0849], ["Ca", "8f", 0.2146, 0.4376, 0.2915], ["Ru", "4e", 0, 0.0013, 0.25], ["Zn", "4e", 0, 0.6371, 0.25]], "relaxed_in": "r²SCAN", "starting_structure": "a calculated one from the Alexandria database"}, "values": {"filled_shells": {"Ru 4d": {"electrons_per_atom": 8.3, "centre_eV": -1.12, "lower_mark_eV": -1.8, "upper_mark_eV": -0.3}, "Zn 3d": {"electrons_per_atom": 10.0, "centre_eV": -7.33, "lower_mark_eV": -7.4, "upper_mark_eV": -7.3}}, "states_at_the_fermi_level_per_eV_per_atom": 0.71, "mean_states_per_eV_per_atom_in_ranges_from_the_fermi_level": {"−1.5 to 0 eV": 1.18, "−0.3 to 0 eV": 0.97, "0 to 0.3 eV": 0.62, "0 to 1.5 eV": 0.74}, "shares_at_the_fermi_level_percent": {"Ca 3d": 43, "Ru 4d": 18, "the rest": 39}, "states_at_the_fermi_level_per_eV_per_atom_of_its_element": {"Ca 3d": 0.45, "Ru 4d": 0.76, "Zn 3d": 0.004}}, "ground_state": {"method": "r²SCAN", "program": "our DFT code", "energy_above_hull_meV_per_atom": 88, "magnetic_order": "none"}, "notes_on_the_results": {"notes": ["Within 1.5 eV of the Fermi level the density of states, per eV and atom and averaged over about 0.1 eV, is highest (1.71) at −1.10 eV. It stays above half of that from −1.93 to −0.93 eV, which reaches beyond those 1.5 eV. Within 1.5 eV of the Fermi level it is lowest (0.59) at +0.45 eV."]}, "run_times": {"this_property": ["Our DFT code, r²SCAN single point with density of states, 2 runs (12 atoms, 6×6×6 k-mesh, 12×12×12 k-mesh for the density of states): 82 to 97 s each on 16 vCPUs (AMD EPYC).", "Of these, the runs added for the analysis of the shells (methods run: r²SCAN) used 26 vCPU-minutes.", "Of these, the runs added for the analysis of the Fermi level (methods run: r²SCAN) used 22 vCPU-minutes.", "A calculation may also rest on runs that weren't added for it."]}}